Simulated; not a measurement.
{"formula": "PbSeO3", "space_group": "P2_1/m", "property": "Seebeck coefficient against doping and temperature", "of": {"carriers": "holes"}, "method": {"name": "Boltzmann equation at a constant relaxation time, on HSE06's bands with spin–orbit coupling, as our own script fitted them to its levels and r²SCAN's", "program": "The DFT code and BoltzTraP2 26.3.1", "known_error": "In our only tests with gaps over 1 eV in r²SCAN, on three oxides and TiCoSb, whose gaps reach 2.2 eV, it fell short of all 14 measured coefficients, typically by a third."}, "notes": ["BoltzTraP2 interpolated the bands from 216 k-points that symmetry leaves distinct, and misses further points near the edges by about 1 meV.", "Each mass is that of one parabolic band with as many holes and the same conductivity or Seebeck coefficient.", "The values without an axis are for grains of all orientations side by side. In so low a symmetry the axes are the conductivity's principal ones, which are found anew at each doping and temperature.", "While one sign of carrier conducts, the coefficient depends on how the relaxation time changes with energy, and not on its length. The second set of values has scattering in proportion to the density of states, which in doped crystals missed measurements by more, nearly always falling short, and sometimes had the wrong sign.", "The highest power factor is sought among the dopings of 10¹⁷ to 10²¹ per cm³ that give the coefficient the carriers' own sign, and leave the Fermi level within 0.5 eV of the gap.", "Doping only moves the Fermi level in the static crystal's bands, which is crude at 10²¹ per cm³. Phonon drag and polarons are left out, and whether the crystal can be so doped or so heated isn't calculated.", "The remaining notes are on the crystal's structure and ground state.", "The gap in r²SCAN is typically 20 to 30% too narrow, by our tests.", "With spin–orbit coupling a gap in r²SCAN is usually too narrow, so it needn't be nearer the real one than the gap without."], "values": {"net_doping_per_cm3": [1e+18, 1e+19, 1e+20, 1e+21], "seebeck_coefficient_microvolt_per_K": {"300 K": [590, 392, 199, 55], "600 K": [670, 472, 276, 102], "900 K": [717, 519, 322, 138]}, "seebeck_coefficient_with_scattering_by_density_of_states_microvolt_per_K": {"300 K": [556, 358, 169, 35], "600 K": [633, 434, 239, 68], "900 K": [675, 477, 280, 96]}, "seebeck_coefficient_by_axis_microvolt_per_K": {"best conducting": {"300 K": [585, 387, 194, 51], "600 K": [663, 465, 269, 95], "900 K": [708, 510, 313, 128]}, "second": {"300 K": [594, 396, 203, 57], "600 K": [675, 477, 281, 106], "900 K": [723, 525, 328, 143]}, "third": {"300 K": [616, 417, 221, 69], "600 K": [695, 497, 300, 118], "900 K": [744, 545, 348, 160]}}, "conductivity_over_relaxation_time_1e18_per_ohm_m_s": {"300 K": [0.018, 0.18, 1.8, 18], "600 K": [0.018, 0.18, 1.8, 17], "900 K": [0.017, 0.17, 1.7, 16]}, "conductivity_over_relaxation_time_by_axis_1e18_per_ohm_m_s": {"best conducting": {"300 K": [0.034, 0.34, 3.4, 30], "600 K": [0.032, 0.32, 3.2, 28], "900 K": [0.03, 0.3, 2.9, 26]}, "second": {"300 K": [0.016, 0.16, 1.6, 16], "600 K": [0.016, 0.16, 1.6, 16], "900 K": [0.016, 0.16, 1.6, 15]}, "third": {"300 K": [0.0049, 0.049, 0.53, 6.9], "600 K": [0.0059, 0.059, 0.6, 6.9], "900 K": [0.0063, 0.063, 0.64, 6.8]}}, "fermi_level_below_the_valence_band_top_eV": {"300 K": [-0.12, -0.06, 0.01, 0.17], "600 K": [-0.28, -0.16, -0.04, 0.16], "900 K": [-0.47, -0.29, -0.1, 0.14]}, "conductivity_mass_in_electron_masses": {"300 K": [1.5, 1.5, 1.5, 1.6], "600 K": [1.6, 1.6, 1.6, 1.7], "900 K": [1.6, 1.6, 1.7, 1.8]}, "seebeck_mass_in_electron_masses": {"300 K": [2.1, 2.1, 2.1, 1.9], "600 K": [2.0, 2.0, 1.9, 1.8], "900 K": [1.9, 1.9, 1.9, 1.8]}, "highest_power_factor_over_relaxation_time_1e10_W_per_m_K2_s": {"300 K": 7.8, "600 K": 19, "900 K": 31}, "doping_at_that_power_factor_per_cm3": {"300 K": 2e+20, "600 K": 5e+20, "900 K": 8e+20}, "seebeck_coefficient_at_that_power_factor_microvolt_per_K": {"300 K": 146, "600 K": 148, "900 K": 157}, "gap_of_these_bands_eV": 3.83}, "structure": {"cell": {"a": 4.568, "b": 5.537, "c": 6.593, "beta": 106.62}, "sites": [["Pb", "2e", 0.1304, 0.25, 0.3019], ["Se", "2e", 0.4096, 0.25, 0.8393], ["O", "2e", 0.7917, 0.25, 0.8798], ["O", "4f", 0.2941, 0.0148, 0.6657]], "relaxed_in": "r²SCAN", "starting_structure": "a measured one from the Crystallography Open Database"}, "ground_state": {"method": "r²SCAN", "program": "dft", "energy_above_hull_meV_per_atom": 0, "magnetic_order": "none"}, "notes_on_the_results": {"notes": ["The bands are r²SCAN's, corrected by a fit to HSE06's own levels at 51 k-points. Near the edges the fit misses a point that is left out of it by about 1 meV, on average.", "The bands have a gap of 3.83 eV, against a gap of 3.15 eV in r²SCAN with spin–orbit coupling.", "Within 0.3 eV of their top, the valence bands have maxima at the zone-boundary point k = (0.5, 0, 0) (one valley). Here k is in the reciprocal axes of the conventional cell. Valleys with a barrier of under 15 meV between them count as one."]}, "run_times": {"this_property": ["r²SCAN+SOC single point with band energies, 7 runs (10 atoms, 60 k-points): from 6 s (bands at 9 k-points) to 16 s (bands at 80 k-points) on 16 vCPUs, summing to 73 s.", "Gaussian-process model of a hybrid's correction to the bands, 3 runs: 1 to 2 s each on 4 vCPUs (AMD EPYC), summing to 4 s.", "HSE06+SOC single point with band energies, 2 runs (10 atoms, 24 k-points, light settings): 72 s (bands at 22 k-points) and 87 s (bands at 18 k-points) on 16 vCPUs.", "BoltzTraP2, band interpolation and Boltzmann transport (10 atoms, 7 bands, 216 irreducible k-points): 6 s on 4 vCPUs (AMD EPYC).", "BoltzTraP2, band interpolation and search for valleys (10 atoms, 7 bands, 216 irreducible k-points): 3 s on 4 vCPUs (AMD EPYC).", "Together these used 63 vCPU-minutes."]}}